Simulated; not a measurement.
{"formula": "Sr2GdWO6", "space_group": "C2/m", "property": "Bader charges", "method": {"name": "r²SCAN+U (U = 3 eV on W), with Bader's analysis of the density", "program": "our DFT code", "known_error": "In our tests on over 100 crystals, our DFT code's and VASP's mean charges of an element differed by 0.01 e in the median, and by about 0.3 e at most, in perchlorates, where our DFT code's match a calculation with all the electrons."}, "notes": ["A Bader charge is not an oxidation state: in a salt it's usually smaller, and in an alloy it also counts how the atoms share the space.", "Our own script averages the atoms' charges, and gives any maximum of the density on a bond between two like atoms of a non-metal or metalloid to those atoms.", "The values leave out spin–orbit coupling.", "The remaining notes are on the crystal's structure and ground state.", "The gap in r²SCAN+U may be too narrow, but a U on Mo or W can also open a gap in a crystal that is really a metal.", "The magnetic orders were compared without spin–orbit coupling, which is strong on W, and can change which is lowest.", "r²SCAN+U can choose the wrong magnetic order, or give one to a crystal that really has none."], "caution": "The crystal's structure or ground state is in some doubt; see the notes after the results.", "structure": {"cell": {"a": 10.021, "b": 5.911, "c": 5.926, "beta": 125.43}, "sites": [["Sr", "4i", 0.2471, 0, 0.7288], ["Gd", "2a", 0, 0, 0], ["W", "2d", 0, 0.5, 0.5], ["O", "4i", 0.275, 0, 0.1829], ["O", "8j", 0.0527, 0.2619, 0.3187]], "relaxed_in": "r²SCAN+U (U = 3 eV on W)", "starting_structure": "a calculated one from the Alexandria database"}, "values": {"mean_charges_e": {"Sr": 1.62, "Gd": 2.11, "W": 2.87, "O": -1.37}, "mean_basin_volumes_Å3": {"Sr": 16.9, "Gd": 14.1, "W": 9.6, "O": 14.2}}, "ground_state": {"method": "r²SCAN+U", "program": "our DFT code", "energy_above_hull_meV_per_atom": 32, "magnetic_order": "antiferromagnetic"}, "notes_on_the_results": {"notes": ["The remaining notes are on the crystal's structure and ground state.", "The lowest calculated mixture of competing phases rests on the fitted energy of W, with which that metal's compounds are usually off by 0.1 eV for each of its atoms, and seldom by over 0.3. Alloys and other metal-rich compounds of W are left out in r²SCAN+U, and one of them might lower the mixture."]}, "run_times": {"this_property": ["Our DFT code, r²SCAN+U single point with Bader charges (20 atoms, 150 k-points, spin-polarised): 52 s on 16 vCPUs (AMD EPYC)."]}}